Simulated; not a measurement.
{"material": "amorphous SiO₂/largely crystalline HfO₂ with an oxide layer of 75% Sm and 25% Rb", "family": "dipole layers between amorphous silica and largely crystalline hafnia", "design": {"dopant": "Rb", "codopant": "Sm", "share": 75}, "added_cations_1e14_per_cm2": {"Rb": 1.81, "Sm": 5.44}, "method": "Learned potentials made this structure. NEP89 quenched the two films, and PET-MAD relaxed them, and then, with every mass set to 25 u, melted the middle of the stack at 5000 K, held it at 3200 K for 4.5 ps, cooled it to 1400 K in 9 ps and then to 100 K, and relaxed it. r²SCAN in our DFT code at 500 eV (PAW, Γ point, dipole correction) then relaxed it for up to 12 steps, towards 0.12 eV/Å. Atoms tagged 0 stayed where the potentials put them, and those tagged 2 moved as one body. The undoped stacks' and crystalline oxides' values were calculated beforehand in our DFT code, with the same PAW files. A threshold shift is the vacuum step of a blank, which is the same stack with a layer of HfO₂, less this stack's. The learned potential is poor for open 4f shells, so it melted Y in place of Sm, and only the DFT relaxation tells the two apart. There Sm is trivalent, with its 4f electrons held in the core, so their levels are left out of the gap.", "check_against_measurements": "This method missed its check: for six elements, differences between mean shifts were 0.32 V off, where 0.25 was allowed and predicting no change gives 0.44. That supports a large change's direction, and not its size. The other quantities are unchecked. No measured shift was compared for Rb. No measured shift was compared for Sm.", "limits": "There is no silicon channel, gate metal or fixed charge, and the layer was put at the interface by hand. The potentials have no explicit long-range electrostatics. PET-MAD's energies favour large dipoles more than r²SCAN's do, so it probably exaggerates differences between layers. The slab's free faces can set its gap. The melt's height is fixed by an assumed volume for each oxide, which the added thickness mostly repeats.", "note": "This is one small glass. Its step scatters from glass to glass by 0.6 to 1.2 V, depending on the layer, so only the mean of many is a prediction. A state's shares are as our DFT code divides it among the atoms, and another division would give other shares.", "caution": "Some of these results are doubtful; see the notes after them.", "zero_of_the_shifts": "The blank only adds HfO₂ to HfO₂, which should shift nothing, yet its vacuum step lies 0.26 ± 0.05 V from that of the stack with no layer, for an unknown cause. So the zero of these shifts is unsure by about that much, and those from the blank were mostly more negative than the measured ones.", "threshold_shift_of_all_cells_V": {"mean": -0.799, "standard_error": 0.088, "cells": 126, "mean_from_the_stack_with_no_layer": -0.53}, "r2SCAN": {"vacuum_step_hafnia_less_silica_eV": 1.141, "slab_gap_eV": 3.323, "highest_filled_state_shares": {"O": 0.96, "Si": 0.0, "Hf": 0.04, "Rb": 0.0, "Sm": 0.0}, "lowest_empty_state_shares": {"O": 0.7, "Si": 0.27, "Hf": 0.0, "Rb": 0.04, "Sm": 0.0}, "threshold_shift_V": -2.524, "largest_force_left_eV_per_angstrom": 0.066, "dopants": {"Rb": {"effective_coordination_number": 7.46, "oxygen_bond_angstrom": 2.927, "share_of_its_oxygens_on_Si": 0.9, "share_of_its_oxygens_on_Hf": 0.2}, "Sm": {"effective_coordination_number": 5.26, "oxygen_bond_angstrom": 2.314, "share_of_its_oxygens_on_Si": 0.39, "share_of_its_oxygens_on_Hf": 0.68}}, "Si_O_Si_bridges": 42, "oxygens_on_one_Si": 12, "O_O_bonds": 0}, "structure_from_the_learned_potentials": {"cell_angstrom": [10.5, 10.5, 29.0], "elements": "O O O O O O O O Si O Si O O O Si O Si O O Si O Si O O Si Si Si O O O Si O O O Si O Si O O O Si O O O O O O O O Si Si Si Si O Si O O O O Si O O Si O Si O Si O O O Si Si Hf O O Hf Hf O O O O Hf O O O O O Hf O Hf O O O O Hf O O Hf O Hf O Hf O O O O O O Hf O O O O Hf Hf Hf O Hf O O Hf O O O Hf O Hf O O O Hf Hf O O Hf O Hf O O O Hf O Hf O Rb O O Sm O Sm O O O O Sm Rb Sm O O O Sm Sm", "tags": "001010101101101100101000000111100101010101101000101000101111001110101011212122221212212111121121211212122211222212112122112122122122112111121211111111111111111111", "positions_angstrom": [[5.346, 7.885, 5.44], [6.791, 5.822, 5.841], [8.747, 9.909, 10.058], [0.037, 2.566, 6.656], [9.754, 7.458, 10.615], [3.437, 4.273, 8.075], [3.91, 3.566, 19.933], [1.665, 0.792, 5.688], [3.727, 9.048, 11.041], [6.32, 0.728, 10.045], [1.586, 2.216, 6.45], [7.275, 4.946, 9.82], [4.857, 1.458, 12.112], [2.336, 8.826, 7.187], [7.305, 10.178, 9.331], [1.915, 3.334, 10.123], [7.77, 0.373, 6.289], [4.191, 5.452, 5.817], [6.138, 4.053, 11.968], [1.474, 7.513, 7.663], [6.039, 6.651, 11.527], [8.383, 5.905, 6.11], [7.542, 0.557, 7.885], [5.347, 9.317, 7.637], [9.937, 8.491, 5.9], [5.214, 8.133, 8.751], [2.143, 9.734, 5.826], [1.402, 7.889, 14.028], [1.434, 10.396, 13.8], [4.014, 8.008, 9.795], [2.771, 3.638, 16.105], [5.153, 6.782, 7.836], [8.458, 3.424, 7.976], [1.195, 5.58, 11.354], [2.932, 2.97, 8.89], [3.778, 10.468, 10.291], [5.375, 6.476, 6.239], [8.283, 5.614, 12.285], [8.534, 5.994, 7.736], [2.272, 8.781, 11.679], [9.028, 3.075, 6.478], [10.083, 1.967, 14.871], [9.964, 5.04, 9.548], [8.937, 9.77, 5.99], [6.307, 7.676, 14.045], [9.098, 7.178, 5.364], [3.725, 9.862, 5.385], [1.899, 6.135, 6.883], [3.073, 4.024, 12.449], [8.52, 4.809, 8.846], [6.277, 7.979, 12.455], [2.922, 4.879, 6.644], [5.168, 9.394, 6.008], [10.449, 7.977, 7.355], [9.085, 8.791, 11.236], [0.84, 8.941, 5.121], [6.643, 8.644, 9.419], [0.557, 3.362, 12.652], [1.495, 3.765, 15.152], [1.702, 4.032, 11.652], [6.382, 10.398, 5.575], [2.355, 1.893, 7.837], [1.24, 9.052, 12.936], [4.3, 2.345, 9.526], [0.159, 3.333, 14.244], [8.192, 1.866, 5.781], [4.836, 1.177, 10.575], [2.261, 3.598, 5.853], [1.388, 7.03, 9.199], [8.988, 4.465, 5.626], [0.306, 6.289, 10.202], [6.975, 5.273, 11.433], [3.966, 2.351, 23.453], [5.704, 10.34, 17.557], [2.676, 4.104, 23.823], [4.386, 5.396, 20.135], [1.3, 4.103, 22.354], [0.178, 9.353, 22.057], [7.958, 5.846, 21.863], [7.952, 9.348, 21.862], [0.052, 2.522, 18.566], [3.962, 9.351, 23.454], [9.146, 4.852, 19.447], [5.431, 5.852, 22.056], [5.116, 7.601, 23.875], [2.697, 5.804, 19.079], [2.704, 9.351, 21.871], [5.629, 4.426, 16.694], [9.335, 7.314, 18.603], [3.538, 6.911, 17.524], [4.225, 7.88, 15.97], [7.922, 7.6, 23.815], [1.102, 4.05, 20.29], [6.523, 7.46, 20.196], [1.299, 7.604, 22.355], [7.806, 2.429, 19.017], [2.671, 0.601, 23.825], [10.232, 7.587, 16.809], [6.267, 4.28, 20.257], [3.968, 5.851, 23.451], [1.356, 0.736, 20.228], [6.551, 4.102, 22.348], [1.798, 7.855, 17.394], [10.363, 7.604, 23.879], [5.118, 4.102, 23.876], [2.674, 7.604, 23.827], [0.358, 5.548, 17.412], [2.542, 0.046, 17.409], [9.211, 9.351, 23.446], [2.708, 5.855, 21.87], [0.18, 2.353, 22.057], [5.427, 9.353, 22.058], [5.557, 2.687, 17.596], [9.212, 2.352, 23.447], [6.014, 9.159, 15.822], [9.319, 2.947, 20.035], [5.114, 0.602, 23.878], [5.763, 2.329, 19.597], [7.921, 0.604, 23.811], [10.361, 0.602, 23.875], [0.585, 5.894, 19.41], [7.697, 8.672, 12.053], [7.924, 4.104, 23.824], [5.268, 5.81, 18.29], [6.544, 0.603, 22.346], [7.954, 2.36, 21.863], [5.903, 9.201, 19.213], [0.183, 5.854, 22.062], [10.365, 4.1, 23.877], [7.55, 5.048, 17.134], [1.297, 0.603, 22.353], [9.212, 5.85, 23.449], [3.973, 1.211, 19.191], [1.132, 7.629, 20.235], [6.546, 7.603, 22.345], [3.549, 5.078, 16.372], [4.158, 1.119, 17.017], [6.357, 0.465, 20.23], [7.512, 10.129, 15.123], [2.706, 2.349, 21.872], [7.558, 6.392, 18.774], [5.428, 2.353, 22.058], [2.195, 2.395, 19.466], [8.976, 7.261, 15.438], [3.602, 6.437, 13.548], [4.925, 8.87, 12.128], [6.072, 4.513, 14.814], [7.9, 5.796, 14.368], [0.058, 9.467, 16.261], [2.177, 9.416, 19.364], [4.441, 10.425, 15.378], [10.169, 9.318, 12.359], [6.802, 8.058, 17.692], [4.106, 8.338, 19.031], [9.577, 10.39, 14.629], [5.802, 2.872, 7.339], [9.562, 3.844, 17.026], [2.547, 2.837, 17.488], [9.558, 4.4, 14.81], [3.979, 2.734, 15.463], [4.827, 3.147, 13.318], [2.355, 9.357, 15.593]]}, "structure_after_r2SCAN": {"cell_angstrom": [10.5, 10.5, 29.0], "elements": "O O O O O O O O Si O Si O O O Si O Si O O Si O Si O O Si Si Si O O O Si O O O Si O Si O O O Si O O O O O O O O Si Si Si Si O Si O O O O Si O O Si O Si O Si O O O Si Si Hf O O Hf Hf O O O O Hf O O O O O Hf O Hf O O O O Hf O O Hf O Hf O Hf O O O O O O Hf O O O O Hf Hf Hf O Hf O O Hf O O O Hf O Hf O O O Hf Hf O O Hf O Hf O O O Hf O Hf O Rb O O Sm O Sm O O O O Sm Rb Sm O O O Sm Sm", "tags": "001010101101101100101000000111100101010101101000101000101111001110101011212122221212212111121121211212122211222212112122112122122122112111121211111111111111111111", "positions_angstrom": [[5.346, 7.885, 5.44], [6.791, 5.822, 5.841], [8.754, 9.916, 9.997], [0.037, 2.566, 6.656], [9.751, 7.455, 10.544], [3.437, 4.273, 8.075], [4.117, 3.887, 19.842], [1.665, 0.792, 5.688], [3.701, 9.03, 10.959], [6.31, 0.727, 10.026], [1.586, 2.216, 6.45], [7.247, 5.01, 9.757], [4.738, 1.321, 12.061], [2.336, 8.826, 7.187], [7.297, 10.179, 9.318], [1.895, 3.34, 10.083], [7.77, 0.373, 6.289], [4.191, 5.452, 5.817], [6.232, 3.912, 11.803], [1.474, 7.513, 7.663], [6.006, 6.584, 11.601], [8.383, 5.905, 6.11], [7.542, 0.557, 7.885], [5.347, 9.317, 7.637], [9.937, 8.491, 5.9], [5.214, 8.133, 8.751], [2.143, 9.734, 5.826], [1.37, 8.067, 14.01], [1.467, 10.573, 13.546], [3.996, 7.947, 9.758], [2.876, 3.975, 16.047], [5.153, 6.782, 7.836], [8.458, 3.424, 7.976], [1.212, 5.597, 11.332], [2.932, 2.97, 8.89], [3.779, 10.41, 10.129], [5.375, 6.476, 6.239], [8.321, 5.597, 12.175], [8.534, 5.994, 7.736], [2.251, 8.779, 11.596], [9.028, 3.075, 6.478], [10.208, 2.198, 14.958], [9.975, 5.022, 9.529], [8.937, 9.77, 5.99], [6.341, 7.855, 14.001], [9.098, 7.178, 5.364], [3.725, 9.862, 5.385], [1.899, 6.135, 6.883], [3.174, 4.08, 12.314], [8.52, 4.809, 8.846], [6.258, 7.995, 12.405], [2.922, 4.879, 6.644], [5.168, 9.394, 6.008], [10.449, 7.977, 7.355], [9.087, 8.788, 11.163], [0.84, 8.941, 5.121], [6.638, 8.642, 9.41], [0.645, 3.368, 12.599], [1.693, 3.971, 14.976], [1.761, 4.056, 11.601], [6.382, 10.398, 5.575], [2.355, 1.893, 7.837], [1.228, 9.151, 12.838], [4.294, 2.336, 9.511], [0.3, 3.494, 14.196], [8.192, 1.866, 5.781], [4.798, 1.125, 10.52], [2.261, 3.598, 5.853], [1.393, 7.02, 9.189], [8.988, 4.465, 5.626], [0.306, 6.278, 10.184], [6.982, 5.236, 11.399], [4.142, 2.624, 23.301], [5.843, 10.617, 17.433], [2.853, 4.377, 23.671], [4.567, 5.715, 19.989], [1.476, 4.376, 22.201], [0.354, 9.626, 21.905], [8.134, 6.119, 21.71], [8.128, 9.621, 21.71], [0.228, 2.701, 18.521], [4.138, 9.624, 23.302], [9.314, 5.103, 19.257], [5.607, 6.125, 21.903], [5.292, 7.874, 23.722], [2.878, 6.108, 18.921], [2.88, 9.624, 21.718], [5.719, 4.687, 16.523], [9.454, 7.529, 18.352], [3.721, 7.228, 17.39], [4.334, 8.213, 15.802], [8.098, 7.873, 23.663], [1.258, 4.337, 20.137], [6.669, 7.693, 20.034], [1.475, 7.877, 22.203], [8.037, 2.74, 18.83], [2.847, 0.874, 23.673], [10.402, 7.802, 16.593], [6.498, 4.611, 20.074], [4.144, 6.124, 23.299], [1.524, 1.041, 20.126], [6.727, 4.376, 22.196], [1.948, 8.101, 17.229], [10.539, 7.877, 23.726], [5.294, 4.375, 23.724], [2.85, 7.877, 23.674], [0.506, 5.76, 17.2], [2.673, 0.436, 17.285], [9.387, 9.624, 23.294], [2.884, 6.128, 21.718], [0.356, 2.627, 21.905], [5.603, 9.627, 21.906], [5.771, 2.979, 17.477], [9.389, 2.626, 23.295], [6.1, 9.432, 15.713], [9.516, 3.212, 19.95], [5.29, 0.876, 23.726], [5.982, 2.637, 19.466], [8.097, 0.877, 23.659], [10.537, 0.875, 23.723], [0.757, 6.138, 19.196], [7.688, 8.624, 11.938], [8.1, 4.378, 23.672], [5.429, 6.084, 18.112], [6.72, 0.876, 22.194], [8.131, 2.633, 21.711], [6.104, 9.462, 19.072], [0.359, 6.127, 21.91], [10.541, 4.374, 23.725], [7.662, 5.343, 16.908], [1.474, 0.876, 22.201], [9.388, 6.123, 23.297], [4.174, 1.551, 19.067], [1.217, 7.852, 20.085], [6.723, 7.876, 22.193], [3.652, 5.42, 16.214], [4.336, 1.433, 16.94], [6.552, 0.763, 20.07], [7.462, 10.49, 14.878], [2.882, 2.622, 21.719], [7.704, 6.573, 18.636], [5.604, 2.627, 21.905], [2.398, 2.681, 19.389], [9.113, 7.81, 15.172], [3.529, 6.506, 13.508], [4.914, 8.87, 12.026], [6.169, 4.728, 14.65], [8.051, 6.063, 14.323], [0.194, 9.749, 16.297], [2.245, 9.669, 19.21], [4.585, 10.805, 15.25], [10.165, 9.345, 12.252], [6.928, 8.332, 17.524], [4.287, 8.634, 18.869], [9.598, 10.502, 14.586], [5.84, 2.938, 7.446], [9.618, 3.906, 16.935], [2.641, 3.242, 17.443], [9.755, 4.64, 14.665], [4.132, 3.073, 15.49], [4.914, 3.082, 13.278], [2.5, 9.7, 15.448]]}, "notes_on_the_results": {"known_limit": "Where our DFT code holds a lanthanide's 4f shell in the core, it uses pslibrary's PAW files with an added f projector. That projector was set by agreement with VASP, so a repeat in VASP isn't wholly independent. "}, "run_times": ["melt and quench of 2 cells with the learned potential PET-MAD, 64 runs (162 atoms): 2,104 to 6,999 s each on 4 vCPUs (AMD EPYC, Intel Xeon).", "r²SCAN relaxation in our DFT code, 127 runs (162 atoms): 196 to 1,359 s each on 16 vCPUs (AMD EPYC, Intel Xeon).", "HSE06 single point in our DFT code, 4 runs (162 atoms): 490 to 1,117 s each on 16 vCPUs (AMD EPYC, Intel Xeon)."]}